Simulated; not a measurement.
{"formula": "HfZrPt2", "space_group": "Amm2", "property": "electric field gradients and quadrupole couplings", "method": {"name": "r²SCAN", "program": "dft", "known_error": "These runs use's own PAW data, which differ from the ground state's."}, "notes": ["The gradients are for atoms at rest. Vzz is the tensor's principal value of largest size. A coupling is the size of eQVzz/h, for the isotope's tabulated quadrupole moment Q (Stone, IAEA, INDC(NDS)-0833, 2021). A site's number counts its element's sites in the structure's order.", "Spin–orbit coupling is left out, which can move the gradients at and beside Hf and Pt. In our tests it moved some heavy elements' by next to nothing, and Bi's in Bi₂Se₃ by over half."], "caution": "Some of these results are doubtful; see the notes after them.", "values": {"sites": {"Hf": {"Vzz_1e21_V_per_m2": 1.73, "asymmetry": 0.74, "isotope": "177Hf", "quadrupole_coupling_size_MHz": 141, "highest_NQR_line_MHz": 28.4}, "Zr": {"Vzz_1e21_V_per_m2": 1.19, "asymmetry": 0.98, "isotope": "91Zr", "quadrupole_coupling_size_MHz": 5.06, "highest_NQR_line_MHz": 1.34}, "Pt1": {"Vzz_1e21_V_per_m2": 31.9, "asymmetry": 0.42, "Vzz_axis": "along b"}, "Pt2": {"Vzz_1e21_V_per_m2": 31.4, "asymmetry": 0.26, "Vzz_axis": "along b"}}}, "structure": {"cell": {"a": 4.278, "b": 3.411, "c": 10.36}, "sites": [["Hf", "2a", 0, 0, 0], ["Zr", "2b", 0.5, 0, 0.2832], ["Pt", "2a", 0, 0, 0.7336], ["Pt", "2b", 0.5, 0, 0.5487]], "relaxed_in": "r²SCAN", "starting_structure": "a calculated one from the Open Quantum Materials Database"}, "ground_state": {"method": "r²SCAN", "program": "dft", "energy_above_hull_meV_per_atom": 1, "magnetic_order": "none"}, "notes_on_the_results": {"notes": ["By Löwdin's projections in the DFT code, Pt1's d orbitals hold 8.89 electrons, and dxy + dx²−y² − (dxz + dyz)/2 − dz² is −0.07, with z along the axis of Vzz; Pt2's d orbitals hold 8.89 electrons, and dxy + dx²−y² − (dxz + dyz)/2 − dz² is −0.07, with z along the axis of Vzz. These counts move charge from anions to cations, so they compare only between sites with like neighbours, and to about 0.03 electron. A positive imbalance makes Vzz more positive, but uneven p orbitals, which aren't counted, often outweigh it.", "The gradient at Pt1 and Pt2 is what is left of large parts that cancel.", "At Hf and Zr, a coarser mesh of k-points may change the gradient by up to a quarter, or by 0.04 × 10²¹ V/m² where it is small.", "We haven't compared a gradient at Pt1 and Pt2 with measurement, so the known error doesn't cover it.", "Where the asymmetry is near 1, Vzz's sign and axis say little."]}, "run_times": {"this_property": ["r²SCAN single point with electric field gradients (4 atoms, 13,068 k-points): 1.7 min on 16 vCPUs (Intel Xeon).", "r²SCAN single point with electric field gradients on a coarser k-mesh as a check (4 atoms, 4,992 k-points): 2.2 min on 4 vCPUs (Intel Xeon).", "r²SCAN single point (4 atoms, 3,000 k-points): 72 s on 4 vCPUs (AMD EPYC).", "Together these used 40 vCPU-minutes."]}}